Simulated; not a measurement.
{"formula": "K5PaSe5", "space_group": "C2/m", "property": "band gap", "method": {"name": "HSE06, without phonons or spin–orbit coupling, but for the values that name the coupling", "program": "dft", "known_error": "In our three tests on gaps that end in an empty f level, HSE06 without spin–orbit coupling lay 0 to 1.1 eV above the measured optical gap."}, "notes": ["The change that spin–orbit coupling makes to the gap is from HSE06 made self-consistent with it.", "Coordinates of k are in the reciprocal axes of the conventional cell.", "The remaining notes are on the crystal's structure and ground state.", "Few compounds of Pa have been made, so a missing competing phase is likelier than usual."], "values": {"band_gap_eV": 2.67, "gap_type": "direct", "valence_top_at": "zone-boundary point k = (0.5, 0.5, 0)", "conduction_bottom_at": "zone-boundary point k = (0.5, 0.5, 0)", "least_direct_gap_eV": 2.67, "band_gap_with_spin_orbit_eV": 2.38, "least_direct_gap_with_spin_orbit_eV": 2.38}, "structure": {"cell": {"a": 14.913, "b": 6.094, "c": 8.846, "beta": 109.1}, "sites": [["K", "2a", 0, 0, 0], ["K", "4i", 0.3033, 0, 0.1825], ["K", "4i", 0.3242, 0, 0.6534], ["Pa", "2c", 0, 0, 0.5], ["Se", "2d", 0, 0.5, 0.5], ["Se", "4i", 0.1346, 0, 0.3513], ["Se", "4i", 0.1423, 0, 0.796]], "relaxed_in": "r²SCAN+rVV10", "starting_structure": "a calculated one from the Alexandria database"}, "ground_state": {"method": "r²SCAN+rVV10", "program": "dft", "energy_above_hull_meV_per_atom": 45, "band_gap_eV": 1.8, "band_gap_with_spin_orbit_eV": 1.58, "magnetic_order": "none"}, "run_times": {"this_property": ["HSE06 single point with band energies, 2 runs (11 atoms): 60 s (12 k-points, bands at 2 k-points) and 96 s (30 k-points, bands at 5 k-points) on 16 vCPUs.", "HSE06+SOC single point with band energies (11 atoms, 12 k-points, bands at 2 k-points): 2.7 min on 32 vCPUs (Intel Xeon).", "Together these used 2.2 vCPU-hours."]}}